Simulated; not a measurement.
{"film": "amorphous Ga–Zn oxide (Ga:Zn = 2:1)", "defect": "one added H", "series": "Added H atoms in amorphous Ga–Zn oxide (Ga:Zn = 2:1), from site to site", "method": "Plane-wave PAW DFT in our DFT code, at the one k-point (¼, ¼, ¼) and at the film's own fixed lattice. r²SCAN found the structures, with the middle of a smooth cutoff at 330 eV in the searches and then at 540 eV. HSE06, DD-PBE0 and HISS are single points at those structures, at 510 eV. DD-PBE0 has 1/ε∞ = 0.313 of exact exchange, by the film's calculated ε∞, and HISS is a double range-separated hybrid. An even number of electrons was relaxed without spin, and then tested for a lower magnetic state in r²SCAN, but in the hybrids only at saddles with a narrow gap. \"HSE06, relaxed\" is no single point, but has each structure converged again in HSE06. At each charge DFT relaxed starting structures about the site, and for a full shell that stayed there a learned potential proposed more. The lowest form at the site was taken, which needn't be the lowest in the cell. Where hops were searched, it then settled, step by step, into any lower minimum that it reaches with its electrons kept, either over less than 0.2 eV or, if that minimum is no hop away, by a way no higher than its lowest hop. Values are for the settled form unless they say otherwise. H was searched throughout one sphere, of radius 3.5 Å about an O, so its forms lie at different places. At +1 it's a hydroxyl. At −1 it was searched as H⁻ on metal, and separately as a hydroxyl beside two electrons that metals trap within 4.2 Å of the H, and a level takes the lower of those in each method unless it says otherwise. That second search mostly began by drawing two metals together as the O between them made way. It had no learned potential, hops or settling, so how fast its form arises is unknown, and charge 0 wasn't started from it. A hop moves an O or H by over 1.5 Å to another site, or changes what an H is bonded to. It keeps any trapped electrons at every minimum and saddle on its way, and in r²SCAN has a barrier back of at least 0.15 eV. Its barrier is r²SCAN's highest saddle over the start, with no zero-point energy or correction for images. Where it has several, those within 0.1 eV of that one were tested too, and some lower ones, as where its prefactor is large. Its rate adds the waiting time over any of them that lengthens the wait by a quarter or more in some method. An untested one may still be the slowest. A rate is along that one way, and counts no time in any minimum but the start. A hop's end may fall further. A single hop may be undone, so these aren't the activation energies of diffusion. Climbing-image nudged elastic bands (NEBs) ran towards the likeliest neighbouring minima. A saddle was sought at each hump, and any that converged was relaxed down both sides, until saddles, or NEBs with no hump, joined the two ends, or a few rounds had run. The lowest hops found are given, with each sort of end in turn. Rates are from harmonic transition-state theory with quantum modes and no thermal expansion, times Skodje and Truhlar's tunnelling factor for a parabolic barrier. A prefactor is one saddle's rate divided by exp(−barrier/kT), so it includes the zero-point energy, which the barrier leaves out. Every method's rate has r²SCAN's prefactor, in which any other mode within 15 cm⁻¹ of zero counts as 15. The modes are the whole cell's, at the lower cutoff. Structures and charges are r²SCAN's. In, Ga and Zn count as bonded to O within 2.65, 2.35 and 2.5 Å, and to H within 2.45, 2.2 and 2.25. A bond to O is broken or made if it passes that by 0.15 Å on both sides. Coordinates are in Å from the O, the vacant site, the H or the middle of two H.", "film's_making": "The film is modelled by 8 cubic, periodic and stoichiometric cells of 168 atoms, with no surface and no hydrogen of their own. A learned potential cooled each from a melt, at 10 K/ps from 1,900 to 700 K, at no pressure. r²SCAN relaxed the cells to zero pressure, though a cube keeps a shear stress of about 1 GPa, and aged them: it put a vacancy (neutral, and +2) or a proton at each O, or a hydride beside each metal atom, relaxed, undid that and relaxed again, and kept any form that was over 0.04 eV lower with no O–O or metal–metal bond. A wider search can still find lower ones. A sputtered or ALD film isn't made so, and its structure may differ.", "known_errors": "At 34 sites r²SCAN's search was repeated with twice the effort and another seed. Of their 50 lowest barriers, 37 stayed within 0.05 eV. The rest moved by a median of 24%, and three several-fold, mostly as the defect began in another form. At the full cutoff and with opposite finite differences, 12 hops' r²SCAN prefactors moved by 0.08 of a decade (root mean square; 20%), but the harmonic approximation itself wasn't tested. Converged again in cells eight times as large, in r²SCAN at the lower cutoff, 61 barriers moved by 0.10 eV (root mean square; 12% of their mean), and most where the defect rearranges the film widely. Nine more had saddles whose filled level lay over r²SCAN's conduction edge or within 0.3 eV of it, and at least four of those ionised. Even with their electrons kept at the defect, the nine fell by 25% on average (17% in HSE06 at those structures), and two by over 75%. At the same structures, 31 r²SCAN barriers differed in VASP by 0.05 eV (root mean square; 6%). Against the RPA at the same structures, 36 barriers of defects with H were on average 12% lower in r²SCAN, and 7 to 8% in HSE06 and DD-PBE0, while HISS's scattered by 12%. For 24 of bare vacancies, the root mean square difference was 5% in HSE06 and DD-PBE0, 10% in r²SCAN and 14% in HISS. ", "lab_check": "We found no measurement of single hops in a film, or of H⁻'s, so only H⁺'s long-range diffusion was tested. For H⁺ in crystalline In₂O₃, HSE06's diffusivity at 450 °C was 6 times the measured one, within our bar of 30 times, but its activation energy was 44% (0.21 eV) too high, which misses our bar of 25%. In amorphous InGaZnO₄, HSE06's diffusivity (a geometric mean of eight cells) was off from four measured ones by a factor of 12 (from the logarithms' root mean square), within the bar of 30, being about 12 times too low at 100 °C and 19 times too high at 400. Its activation energy was 54% (0.44 eV) over the slope through those four, which misses the bar of 25%, and the other methods' were 46 to 68% over. The search was widened after the first comparison, in which HSE06 had a factor of 14 and 61%. The four are from one study, by way of a later paper's figure, of films rich in H whose ratio we took to be 1:1:1, and don't lie on one line: deuterium's slope up to 200 °C is 0.89 eV, and H's from 300 °C is 1.29. In crystalline ZnO, where we set no bar as measured slopes disagree, HSE06's diffusivity at 300 °C was about 85 times two measured ones, which traps may lower. Models of films' anneals and transistors' drift that were built on like calculations have missed their tests against measurements.", "cell": {"atoms": "Ga48 Zn24 O96", "side_Å": 12.77, "film's_density_g/cm³": 5.08}, "site": "cell 2, site 126, an O that was chosen at random, apart from its cell's others", "charges": [{"charge": "+1", "start": {"hydrogen_is": "a hydroxyl", "hydrogen": [{"nearest_O_Å": 1.017, "next_O_Å": 1.59, "between_those_O_Å": 2.58, "nearest_O's_metals": "Zn at 1.91 Å (4 O), Zn at 1.95 Å (4 O), Zn at 2.07 Å (4 O)", "Bader_charge_e": 0.63}]}, "search": "35 relaxations at neighbouring places, 35 NEBs and 32 saddles", "hops": [{"hop": "the proton moves to another O", "saddles_on_the_way": 3, "H_moves_Å": [3.03], "film's_change": {"furthest_move": "Zn by 0.83 Å", "move_over_0.5_Å": "1 Zn and 1 O", "bonds_broken": "1 Zn–O"}, "saddle": {"its_unstable_mode_moves_most": "H", "hydrogen": [{"nearest_O_Å": 1.093, "next_O_Å": 1.35, "between_those_O_Å": 2.42, "nearest_O's_metals": "Zn at 1.87 Å (3 O), Zn at 1.89 Å (4 O), Zn at 2.08 Å (5 O)", "Bader_charge_e": 0.62}], "atoms_within_3.5_Å_of_the_moving_H_xyz": "H 0.00 0.00 0.00; O -0.11 0.94 0.55; O -0.11 -1.26 -0.46; Zn -1.81 0.24 0.87; Ga 1.73 -1.35 -0.69; O 2.34 -0.51 0.81; Zn 1.40 0.90 1.97; Zn 0.23 2.72 -0.02; O -1.80 -1.49 1.72; Ga -1.14 -2.77 0.04; O 2.25 -0.48 -2.23", "imaginary_wavenumber_cm⁻¹": 153}, "end": {"hydrogen_is": "a hydroxyl", "hydrogen": [{"nearest_O_Å": 1.011, "next_O_Å": 1.53, "between_those_O_Å": 2.54, "nearest_O's_metals": "Ga at 1.89 Å (4 O), Ga at 1.94 Å (5 O)", "Bader_charge_e": 0.62}]}, "end_over_the_start_eV": {"r²SCAN": 0.74, "HSE06": 0.76, "DD-PBE0": 0.77, "HISS": 0.79, "HSE06, relaxed": 0.76}, "barrier_eV": {"r²SCAN": 0.93, "HSE06": 0.94, "DD-PBE0": 0.95, "HISS": 1.0, "HSE06, relaxed": 0.93}, "barrier's_range_across_methods": {"eV": 0.07, "percent_of_their_mean": 8}, "repeats": [{"method": "r²SCAN in VASP 6.6.1, with its usual PAW potentials (In_d, Ga_d, Zn, O and H), at 600 eV and at the same k-point and structures. Where a filled level lies within 0.5 eV of the conduction edge, the lower of a singlet and a triplet is taken. A charged cell's PBEsol start warns of BRMIX, as it begins from neutral atoms.", "barrier_eV": 0.93}], "zero-point_change_eV": -0.09, "rates": {"100 °C": {"prefactor_THz": 230.0, "log10_of_the_rate_per_second": {"r²SCAN": 1.9, "HSE06": 1.7, "DD-PBE0": 1.5, "HISS": 0.9, "HSE06, relaxed": 1.7}, "range_in_decades": 1.0, "H's_rate_over_D's": 1.8}, "250 °C": {"prefactor_THz": 130.0, "log10_of_the_rate_per_second": {"r²SCAN": 5.2, "HSE06": 5.1, "DD-PBE0": 4.9, "HISS": 4.5, "HSE06, relaxed": 5.1}, "range_in_decades": 0.7, "H's_rate_over_D's": 1.5}, "400 °C": {"prefactor_THz": 97.0, "log10_of_the_rate_per_second": {"r²SCAN": 7.1, "HSE06": 7.0, "DD-PBE0": 6.8, "HISS": 6.5, "HSE06, relaxed": 7.0}, "range_in_decades": 0.5, "H's_rate_over_D's": 1.3}}}, {"hop": "the proton moves to another O", "saddles_on_the_way": 2, "H_moves_Å": [4.49], "film's_change": {"furthest_move": "Ga by 0.57 Å", "move_over_0.5_Å": "1 Ga and 1 O", "bonds_broken": "1 Ga–O", "bonds_made": "1 Zn–O"}, "saddle": {"its_unstable_mode_moves_most": "H", "hydrogen": [{"nearest_O_Å": 1.145, "next_O_Å": 1.27, "between_those_O_Å": 2.4, "nearest_O's_metals": "Ga at 1.84 Å (4 O), Ga at 1.96 Å (5 O), Zn at 2.35 Å (5 O)", "Bader_charge_e": 0.61}], "atoms_within_3.5_Å_of_the_moving_H_xyz": "H 0.00 0.00 0.00; O -1.13 -0.02 0.18; O 1.27 -0.02 0.03; Zn 0.40 -0.16 1.96; Zn 1.02 0.39 -1.86; Ga -1.69 -1.71 -0.28; Ga -1.83 1.73 0.74; O -0.48 1.80 2.11; O -0.34 -2.86 0.19; O -1.43 2.66 -0.75; O -0.49 0.46 -3.07; Zn 3.11 0.14 0.80; O 2.01 0.86 2.41; O -0.38 -1.63 2.89; Ga 1.24 2.55 1.94; O 1.34 2.30 -2.24; O 1.78 -1.17 -2.77", "imaginary_wavenumber_cm⁻¹": 412}, "end": {"hydrogen_is": "a hydroxyl", "hydrogen": [{"nearest_O_Å": 0.985, "next_O_Å": 1.81, "between_those_O_Å": 2.72, "nearest_O's_metals": "Zn at 1.99 Å (4 O), Zn at 2.03 Å (4 O), Zn at 2.12 Å (5 O)", "Bader_charge_e": 0.62}]}, "end_over_the_start_eV": {"r²SCAN": 0.01, "HSE06": -0.02, "DD-PBE0": -0.03, "HISS": -0.08, "HSE06, relaxed": -0.01}, "barrier_eV": {"r²SCAN": 1.15, "HSE06": 1.15, "DD-PBE0": 1.15, "HISS": 1.14, "HSE06, relaxed": 1.15}, "barrier's_range_across_methods": {"eV": 0.02, "percent_of_their_mean": 2}, "zero-point_change_eV": -0.09, "rates": {"100 °C": {"prefactor_THz": 180.0, "log10_of_the_rate_per_second": {"r²SCAN": -1.3, "HSE06": -1.3, "DD-PBE0": -1.3, "HISS": -1.1, "HSE06, relaxed": -1.3}, "range_in_decades": 0.2, "H's_rate_over_D's": 2.7}, "250 °C": {"prefactor_THz": 93.0, "log10_of_the_rate_per_second": {"r²SCAN": 2.8, "HSE06": 2.9, "DD-PBE0": 2.9, "HISS": 3.0, "HSE06, relaxed": 2.9}, "range_in_decades": 0.2, "H's_rate_over_D's": 2.0}, "400 °C": {"prefactor_THz": 66.0, "log10_of_the_rate_per_second": {"r²SCAN": 5.2, "HSE06": 5.2, "DD-PBE0": 5.2, "HISS": 5.3, "HSE06, relaxed": 5.2}, "range_in_decades": 0.1, "H's_rate_over_D's": 1.7}}}, {"hop": "the proton moves to another O", "saddles_on_the_way": 2, "H_moves_Å": [1.55], "film's_change": {"furthest_move": "O by 0.77 Å", "move_over_0.5_Å": "2 O and 1 Zn", "bonds_broken": "1 Ga–O and 1 Zn–O"}, "saddle": {"its_unstable_mode_moves_most": "H", "hydrogen": [{"nearest_O_Å": 1.132, "next_O_Å": 1.35, "between_those_O_Å": 2.39, "nearest_O's_metals": "Ga at 1.88 Å (4 O), Ga at 2.01 Å (5 O), Zn at 2.20 Å (4 O)", "Bader_charge_e": 0.64}], "atoms_within_3.5_Å_of_the_moving_H_xyz": "H 0.00 0.00 0.00; O -0.08 0.02 1.13; O 0.06 0.67 -1.17; Ga -1.49 1.38 0.72; Zn 1.92 0.91 0.93; Zn 1.43 -0.78 -1.82; O 0.82 -2.18 -0.85; O -2.41 0.53 -0.72; Ga -0.26 -1.10 2.62; O 2.83 -0.48 -0.20; Ga -1.38 0.95 -2.39; O 1.86 2.42 -0.27; O -0.42 2.61 1.65; Ga 1.35 1.95 -2.05; Zn 2.29 -2.41 0.36; O 0.57 -2.70 2.11", "imaginary_wavenumber_cm⁻¹": 886}, "end": {"hydrogen_is": "a hydroxyl", "hydrogen": [{"nearest_O_Å": 0.979, "next_O_Å": 1.78, "between_those_O_Å": 2.68, "nearest_O's_metals": "Ga at 1.92 Å (5 O), Zn at 2.07 Å (4 O), Ga at 2.12 Å (5 O)", "Bader_charge_e": 0.63}]}, "end_over_the_start_eV": {"r²SCAN": 0.71, "HSE06": 0.72, "DD-PBE0": 0.7, "HISS": 0.63, "HSE06, relaxed": 0.72}, "barrier_eV": {"r²SCAN": 1.21, "HSE06": 1.25, "DD-PBE0": 1.26, "HISS": 1.25, "HSE06, relaxed": 1.25}, "barrier's_range_across_methods": {"eV": 0.06, "percent_of_their_mean": 4}, "zero-point_change_eV": -0.09, "rates": {"100 °C": {"prefactor_THz": 340.0, "log10_of_the_rate_per_second": {"r²SCAN": -1.8, "HSE06": -2.3, "DD-PBE0": -2.5, "HISS": -2.3, "HSE06, relaxed": -2.3}, "range_in_decades": 0.8, "H's_rate_over_D's": 3.7}, "250 °C": {"prefactor_THz": 140.0, "log10_of_the_rate_per_second": {"r²SCAN": 2.5, "HSE06": 2.1, "DD-PBE0": 2.0, "HISS": 2.1, "HSE06, relaxed": 2.1}, "range_in_decades": 0.5, "H's_rate_over_D's": 2.4}, "400 °C": {"prefactor_THz": 88.0, "log10_of_the_rate_per_second": {"r²SCAN": 4.9, "HSE06": 4.6, "DD-PBE0": 4.5, "HISS": 4.6, "HSE06, relaxed": 4.6}, "range_in_decades": 0.4, "H's_rate_over_D's": 2.0}}}], "notes": ["It also shifts to and from a neighbouring place, over less than 0.2 eV and with too low a barrier back to count as a hop."]}, {"charge": "−1", "start": {"hydrogen_is": "H on metal", "hydrogen": [{"nearest_O_Å": 2.604, "its_metals": "Zn at 1.72 Å (3 O), Zn at 1.81 Å (4 O), Zn at 1.92 Å (4 O)", "Bader_charge_e": -0.46}]}, "search": "42 relaxations at neighbouring places, 17 NEBs and 23 saddles", "hops": [{"hop": "from H on metal to a hydroxyl", "saddles_on_the_way": 2, "H_moves_Å": [2.67], "film's_change": {"furthest_move": "Zn by 1.22 Å", "move_over_0.5_Å": "3 Zn and 1 O", "bonds_broken": "4 Zn–O", "bonds_made": "3 Zn–O"}, "saddle": {"its_unstable_mode_moves_most": "H", "hydrogen": [{"nearest_O_Å": 1.489, "its_metals": "Zn at 1.66 Å (4 O), Zn at 1.79 Å (3 O)", "Bader_charge_e": -0.07}], "atoms_within_3.5_Å_of_the_moving_H_xyz": "H 0.00 0.00 0.00; O 0.43 0.69 -1.25; Zn 0.64 1.21 0.94; Zn -0.81 -1.13 1.12; O 0.19 -2.64 0.26; Zn -1.16 0.44 -2.49; Zn 1.58 -0.56 -2.29; O -2.75 -0.59 0.99; O -2.26 1.64 -1.19; O -0.47 2.93 1.21; O 2.09 2.50 -0.06; Ga -3.25 0.24 -0.57; Ga 2.03 -2.62 0.16; Zn 1.74 2.09 -2.07; O 2.20 1.32 2.27; O -2.73 -0.84 -1.97", "imaginary_wavenumber_cm⁻¹": 1072}, "end": {"hydrogen_is": "a hydroxyl", "hydrogen": [{"nearest_O_Å": 0.965, "next_O_Å": 2.49, "between_those_O_Å": 2.78, "nearest_O's_metals": "Zn at 2.01 Å (4 O), Zn at 2.05 Å (5 O), Zn at 2.09 Å (5 O)", "Bader_charge_e": 0.54}], "trapped_electrons": {"of_the_highest_filled_level": "Zn with 3 O has 21% (and gains 0.61 e), Zn with 3 O has 20% (and gains 0.50 e)", "closest_of_those_metals": "Zn–Zn at 2.39 Å, against 3.30 in the perfect film"}}, "end_over_the_start_eV": {"r²SCAN": 0.01, "HSE06": 0.0, "DD-PBE0": 0.0, "HISS": 0.02, "HSE06, relaxed": -0.01}, "barrier_eV": {"r²SCAN": 1.5, "HSE06": 1.61, "DD-PBE0": 1.68, "HISS": 1.81, "HSE06, relaxed": 1.6}, "barrier's_range_across_methods": {"eV": 0.31, "percent_of_their_mean": 19}, "repeats": [{"method": "r²SCAN in VASP 6.6.1, with its usual PAW potentials (In_d, Ga_d, Zn, O and H), at 600 eV and at the same k-point and structures. Where a filled level lies within 0.5 eV of the conduction edge, the lower of a singlet and a triplet is taken. A charged cell's PBEsol start warns of BRMIX, as it begins from neutral atoms.", "barrier_eV": 1.51}], "zero-point_change_eV": -0.07, "rates": {"100 °C": {"prefactor_THz": 960.0, "log10_of_the_rate_per_second": {"r²SCAN": -5.3, "HSE06": -6.7, "DD-PBE0": -7.8, "HISS": -9.5, "HSE06, relaxed": -6.6}, "range_in_decades": 4.1, "H's_rate_over_D's": 2.6}, "250 °C": {"prefactor_THz": 480.0, "log10_of_the_rate_per_second": {"r²SCAN": 0.2, "HSE06": -0.8, "DD-PBE0": -1.5, "HISS": -2.8, "HSE06, relaxed": -0.7}, "range_in_decades": 3.0, "H's_rate_over_D's": 1.8}, "400 °C": {"prefactor_THz": 370.0, "log10_of_the_rate_per_second": {"r²SCAN": 3.3, "HSE06": 2.6, "DD-PBE0": 2.0, "HISS": 1.0, "HSE06, relaxed": 2.6}, "range_in_decades": 2.3, "H's_rate_over_D's": 1.6}}}, {"hop": "from H on metal to a hydroxyl", "saddles_on_the_way": 1, "H_moves_Å": [1.89], "film's_change": {"furthest_move": "Zn by 0.44 Å", "bonds_broken": "1 Zn–O"}, "saddle": {"its_unstable_mode_moves_most": "H", "hydrogen": [{"nearest_O_Å": 1.334, "next_O_Å": 2.48, "between_those_O_Å": 2.77, "nearest_O's_metals": "Ga at 1.87 Å (4 O), Ga at 2.09 Å (5 O), Zn at 2.11 Å (5 O)", "its_metals": "Zn at 1.79 Å (3 O), Zn at 2.20 Å (3 O)", "Bader_charge_e": 0.08}], "atoms_within_3.5_Å_of_the_moving_H_xyz": "H 0.00 0.00 0.00; O -0.17 -0.25 1.30; Zn 1.67 0.00 -0.65; Zn -0.64 -0.48 -2.05; Ga -0.71 -1.99 0.86; O -0.51 2.38 0.50; Ga -0.91 1.55 2.07; O 2.71 -0.69 0.97; O -1.47 -2.49 -0.69; Zn 1.48 -0.61 2.56; O 2.16 1.89 -1.06; Zn 0.68 1.78 -2.49; O -2.70 -0.06 -2.12; O 2.73 -1.32 -1.66; O 0.66 -3.14 1.34; Zn 1.25 3.24 0.17", "imaginary_wavenumber_cm⁻¹": 1335}, "end": {"hydrogen_is": "a hydroxyl", "hydrogen": [{"nearest_O_Å": 0.988, "next_O_Å": 2.07, "between_those_O_Å": 2.72, "nearest_O's_metals": "Ga at 1.89 Å (4 O), Zn at 2.13 Å (4 O), Ga at 2.31 Å (5 O)", "Bader_charge_e": 0.57}], "trapped_electrons": {"of_the_highest_filled_level": "Zn with 3 O has 16% (and gains 0.48 e), Zn with 3 O has 15% (and gains 0.51 e), Zn with 4 O has 8% (and gains 0.16 e)", "closest_of_those_metals": "Zn–Zn at 2.54 Å, against 3.30 in the perfect film"}}, "end_over_the_start_eV": {"r²SCAN": 1.11, "HSE06": 1.12, "DD-PBE0": 1.2, "HISS": 1.31, "HSE06, relaxed": 1.12}, "barrier_eV": {"r²SCAN": 1.56, "HSE06": 1.64, "DD-PBE0": 1.74, "HISS": 1.89, "HSE06, relaxed": 1.64}, "barrier's_range_across_methods": {"eV": 0.33, "percent_of_their_mean": 20}, "zero-point_change_eV": -0.07, "rates": {"100 °C": {"prefactor_THz": 410.0, "log10_of_the_rate_per_second": {"r²SCAN": -6.4, "HSE06": -7.6, "DD-PBE0": -8.9, "HISS": -10.9, "HSE06, relaxed": -7.5}, "range_in_decades": 4.5, "H's_rate_over_D's": 4.1}, "250 °C": {"prefactor_THz": 130.0, "log10_of_the_rate_per_second": {"r²SCAN": -0.9, "HSE06": -1.7, "DD-PBE0": -2.7, "HISS": -4.1, "HSE06, relaxed": -1.7}, "range_in_decades": 3.2, "H's_rate_over_D's": 2.2}, "400 °C": {"prefactor_THz": 83.0, "log10_of_the_rate_per_second": {"r²SCAN": 2.3, "HSE06": 1.6, "DD-PBE0": 0.9, "HISS": -0.2, "HSE06, relaxed": 1.7}, "range_in_decades": 2.5, "H's_rate_over_D's": 1.8}}, "notes": ["At the end, in r²SCAN, the highest filled level lies over the conduction edge or within 0.3 eV of it, so in a larger cell the band may take its electrons."]}]}], "note_on_the_runs": "A run of rough relaxations has up to four, with the time of all and the steps of the longest.", "run_times": ["rough r²SCAN relaxations of a search, in our DFT code, 23 runs (169 atoms): 97 to 2,567 s each on 4 vCPUs (AMD EPYC, Intel Xeon).", "rough r²SCAN bands, with their saddles and descents, in our DFT code, 52 runs (169 atoms): 187 to 3,735 s each on 4 vCPUs (AMD EPYC, Intel Xeon).", "r²SCAN saddle search and single point, in our DFT code, 5 runs (169 atoms): 248 to 316 s each on 8 vCPUs (AMD EPYC, Intel Xeon).", "single points in HSE06, DD-PBE0, HISS, with the search for lower states, in our DFT code, 10 runs (169 atoms): 39 to 59 s each on one H100.", "HSE06 saddle search and single point, in our DFT code, 5 runs (169 atoms): 26 to 31 s each on one H100.", "r²SCAN relaxation and single point, in our DFT code, 5 runs (169 atoms): 210 to 356 s each on 8 vCPUs (AMD EPYC, Intel Xeon).", "HSE06 relaxation and single point, in our DFT code, 5 runs (169 atoms): 22 to 27 s each on one H100.", "the whole cell's rough r²SCAN force constants, by finite differences, in our DFT code, 8 runs (169 atoms): 160 to 203 s each on one H100.", "single points in r²SCAN, HSE06, DD-PBE0, HISS, with the search for lower states, in our DFT code, 2 runs (169 atoms): 40 to 47 s each on one H100."]}